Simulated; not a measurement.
{"material": "amorphous SiO₂/largely crystalline HfO₂ with an oxide layer of 50% Al and 50% Ta", "family": "dipole layers between amorphous silica and largely crystalline hafnia", "design": {"dopant": "Ta", "codopant": "Al", "share": 50}, "added_cations_1e14_per_cm2": {"Al": 3.63, "Ta": 3.63}, "method": "Learned potentials made this structure. NEP89 quenched the two films, and PET-MAD relaxed them, and then, with every mass set to 25 u, melted the middle of the stack at 5000 K, held it at 3200 K for 4.5 ps, cooled it to 1400 K in 9 ps and then to 100 K, and relaxed it. r²SCAN at 500 eV (PAW, Γ point, dipole correction) then relaxed it for up to 12 steps, towards 0.12 eV/Å. Atoms tagged 0 stayed where the potentials put them, and those tagged 2 moved as one body. The undoped stacks' and crystalline oxides' values were calculated beforehand in the DFT code, with the same PAW files. A threshold shift is the vacuum step of a blank, which is the same stack with a layer of HfO₂, less this stack's.", "check_against_measurements": "This method missed its check: for six elements, differences between mean shifts were 0.32 V off, where 0.25 was allowed and predicting no change gives 0.44. That supports a large change's direction, and not its size. The other quantities are unchecked. Measured with Al alone, in other stacks: +40 mV for each 10¹⁴/cm² (Suarez-Segovia et al., IEEE Electron Device Letters), and +0.12 V for 0.56 nm of its oxide (Zheng et al., IEEE Transactions on Electron Devices, 2022).", "limits": "There is no silicon channel, gate metal or fixed charge, and the layer was put at the interface by hand. The potentials have no explicit long-range electrostatics. PET-MAD's energies favour large dipoles more than r²SCAN's do, so it probably exaggerates differences between layers. The slab's free faces can set its gap. The melt's height is fixed by an assumed volume for each oxide, which the added thickness mostly repeats.", "note": "This is one small glass. Its step scatters from glass to glass by 0.6 to 1.2 V, depending on the layer, so only the mean of many is a prediction. A state's shares are as the DFT code divides it among the atoms, and another division would give other shares.", "zero_of_the_shifts": "The blank only adds HfO₂ to HfO₂, which should shift nothing, yet its vacuum step lies 0.26 ± 0.05 V from that of the stack with no layer, for an unknown cause. So the zero of these shifts is unsure by about that much, and those from the blank were mostly more negative than the measured ones.", "threshold_shift_of_all_cells_V": {"mean": 0.101, "standard_error": 0.066, "cells": 125, "mean_from_the_stack_with_no_layer": 0.368}, "left_out_of_the_mean_because": "the gap was under 0.2 eV", "r2SCAN": {"vacuum_step_hafnia_less_silica_eV": -3.969, "slab_gap_eV": 0.052, "highest_filled_state_shares": {"Si": 0.06, "O": 0.94, "Hf": 0.0, "Al": 0.0, "Ta": 0.0}, "lowest_empty_state_shares": {"Si": 0.0, "O": 0.36, "Hf": 0.07, "Al": 0.01, "Ta": 0.56}, "threshold_shift_V": 2.368, "largest_force_left_eV_per_angstrom": 0.107, "dopants": {"Al": {"effective_coordination_number": 3.94, "oxygen_bond_angstrom": 1.775, "share_of_its_oxygens_on_Si": 0.36, "share_of_its_oxygens_on_Hf": 0.36}, "Ta": {"effective_coordination_number": 4.42, "oxygen_bond_angstrom": 1.912, "share_of_its_oxygens_on_Si": 0.33, "share_of_its_oxygens_on_Hf": 0.33}}, "Si_O_Si_bridges": 41, "oxygens_on_one_Si": 14, "O_O_bonds": 0}, "structure_from_the_learned_potentials": {"cell_angstrom": [10.5, 10.5, 29.0], "elements": "Si Si Si Si O Si O O O O O O O O Si O Si O O O O Si Si O Si O Si Si O Si O Si O O Si O O Si Si O Si O O O Si O Si O O O O O O O O Si O O O Si O O O O O O Si O O O Si O O O O Hf Hf Hf O O Hf O Hf O Hf O O Hf O O Hf Hf O O Hf Hf O O Hf Hf O O O O Hf O O Hf O Hf O O Hf O O O O O O O Hf O O O O Hf Hf O O O O O Hf Hf O O O O O O O O Hf Hf O O O Al O Ta O O Ta Ta Al O Al O O O O O Al O O O O Ta", "tags": "101101010100101010011001100100000010100100011100110111110010110101011110122222222111122111122121111111221112212121212212111211212211122212122222111111111111111111111111", "positions_angstrom": [[5.853, 8.296, 12.645], [0.029, 0.477, 6.189], [4.069, 1.229, 10.812], [1.437, 0.881, 9.802], [0.359, 4.674, 5.55], [0.271, 3.343, 11.178], [9.82, 3.483, 7.572], [7.841, 0.793, 11.959], [0.684, 6.24, 7.76], [9.596, 9.18, 11.771], [0.181, 1.954, 5.538], [3.672, 9.9, 7.842], [10.384, 7.158, 10.26], [10.15, 7.222, 5.561], [4.973, 3.618, 9.44], [7.643, 7.976, 5.639], [10.396, 5.914, 9.201], [6.54, 6.491, 7.437], [8.519, 3.264, 5.269], [6.34, 9.946, 7.774], [2.093, 9.328, 14.036], [5.299, 6.483, 8.449], [2.772, 0.63, 7.24], [4.711, 1.397, 12.323], [8.186, 9.815, 11.254], [7.267, 3.893, 7.492], [9.726, 9.904, 8.71], [4.481, 2.412, 13.55], [4.418, 3.445, 7.941], [9.18, 8.419, 6.066], [9.658, 9.838, 5.39], [4.358, 3.107, 6.37], [4.987, 6.878, 5.358], [2.139, 1.494, 8.468], [1.542, 2.795, 13.976], [1.559, 10.446, 6.398], [4.26, 8.645, 12.504], [0.732, 6.16, 6.13], [6.57, 6.749, 5.849], [5.123, 7.98, 9.137], [3.713, 6.039, 6.021], [9.44, 8.628, 7.685], [3.912, 6.239, 7.625], [6.246, 2.792, 10.046], [5.082, 9.602, 8.663], [1.76, 8.217, 11.735], [8.556, 4.02, 8.446], [9.779, 0.637, 7.634], [6.916, 8.824, 11.514], [0.59, 1.754, 14.904], [2.232, 6.563, 5.628], [0.396, 1.974, 10.335], [5.319, 5.237, 9.569], [10.382, 7.203, 13.118], [8.623, 3.1, 9.732], [0.15, 7.921, 11.673], [7.074, 5.351, 5.198], [8.817, 5.601, 8.77], [9.394, 3.297, 12.044], [9.993, 3.36, 5.961], [0.454, 4.65, 10.185], [2.565, 0.618, 10.937], [3.708, 4.437, 5.673], [0.643, 9.977, 9.508], [3.584, 1.677, 6.282], [1.383, 3.095, 12.408], [7.146, 3.866, 5.867], [3.845, 2.796, 10.316], [4.946, 0.146, 9.988], [8.464, 10.096, 9.698], [2.78, 8.198, 13.002], [5.812, 2.971, 5.637], [7.664, 5.545, 20.17], [0.713, 6.724, 23.749], [7.716, 6.723, 23.742], [4.216, 0.105, 22.271], [5.965, 2.769, 23.372], [7.715, 0.107, 22.273], [5.965, 4.24, 21.979], [9.467, 6.768, 21.786], [9.464, 2.769, 23.378], [7.318, 9.54, 16.5], [10.423, 8.017, 14.912], [4.393, 3.03, 19.471], [2.274, 0.099, 15.507], [5.966, 6.767, 21.786], [9.466, 4.24, 21.987], [2.352, 6.861, 19.713], [5.421, 5.641, 18.096], [2.371, 0.511, 17.982], [9.397, 6.508, 19.65], [7.716, 5.354, 22.268], [7.711, 3.917, 23.799], [2.78, 8.541, 18.726], [0.716, 5.356, 22.274], [0.87, 4.127, 18.463], [4.116, 0.416, 20.063], [8.176, 1.632, 15.497], [7.484, 9.646, 18.506], [9.498, 1.62, 19.568], [2.503, 5.489, 18.287], [3.971, 10.016, 16.201], [2.462, 1.52, 21.789], [2.464, 9.493, 21.988], [6.093, 1.929, 19.701], [0.827, 0.321, 20.095], [10.203, 2.527, 17.647], [0.713, 0.107, 22.274], [5.967, 1.517, 21.788], [6.048, 6.716, 19.628], [2.461, 6.771, 21.79], [9.201, 9.66, 14.481], [4.215, 5.355, 22.27], [4.184, 6.114, 20.238], [4.217, 6.722, 23.744], [2.508, 3.071, 17.885], [9.464, 9.491, 21.982], [4.216, 3.914, 23.797], [0.404, 7.899, 19.373], [5.966, 9.489, 21.982], [4.235, 9.897, 18.184], [7.688, 0.313, 20.175], [8.001, 7.825, 19.114], [0.714, 1.474, 23.749], [8.889, 4.011, 15.756], [0.847, 9.602, 18.441], [2.465, 2.769, 23.374], [7.858, 2.735, 19.386], [7.714, 9.165, 23.799], [0.712, 9.167, 23.8], [9.794, 5.395, 17.959], [6.401, 4.826, 14.886], [2.592, 1.788, 19.623], [2.464, 8.019, 23.376], [4.216, 9.164, 23.798], [0.715, 3.917, 23.802], [6.868, 3.857, 12.444], [7.715, 1.474, 23.748], [5.62, 8.556, 18.842], [4.214, 1.472, 23.743], [2.465, 4.241, 21.985], [9.464, 1.52, 21.792], [5.965, 8.017, 23.372], [9.464, 8.018, 23.372], [5.775, 3.238, 17.124], [5.962, 6.713, 12.846], [2.792, 6.826, 13.866], [9.636, 5.624, 16.2], [2.991, 1.931, 14.266], [7.575, 10.283, 14.885], [0.756, 2.834, 19.94], [5.746, 2.083, 14.589], [7.688, 2.651, 11.319], [4.116, 4.363, 17.663], [2.282, 5.633, 15.021], [4.361, 3.985, 13.286], [9.761, 2.419, 15.946], [0.725, 5.485, 20.142], [9.423, 10.43, 18.316], [6.346, 9.274, 13.911], [8.916, 7.11, 15.714], [3.639, 4.945, 15.998], [5.8, 5.042, 13.204], [0.818, 6.325, 15.827], [1.417, 4.142, 14.783], [5.965, 0.601, 18.202], [0.863, 9.411, 16.379], [6.873, 3.277, 15.648]]}, "structure_after_r2SCAN": {"cell_angstrom": [10.5, 10.5, 29.0], "elements": "Si Si Si Si O Si O O O O O O O O Si O Si O O O O Si Si O Si O Si Si O Si O Si O O Si O O Si Si O Si O O O Si O Si O O O O O O O O Si O O O Si O O O O O O Si O O O Si O O O O Hf Hf Hf O O Hf O Hf O Hf O O Hf O O Hf Hf O O Hf Hf O O Hf Hf O O O O Hf O O Hf O Hf O O Hf O O O O O O O Hf O O O O Hf Hf O O O O O Hf Hf O O O O O O O O Hf Hf O O O Al O Ta O O Ta Ta Al O Al O O O O O Al O O O O Ta", "tags": "101101010100101010011001100100000010100100011100110111110010110101011110122222222111122111122121111111221112212121212212111211212211122212122222111111111111111111111111", "positions_angstrom": [[5.824, 8.48, 12.47], [0.029, 0.477, 6.189], [4.077, 1.221, 10.764], [1.438, 0.878, 9.792], [0.359, 4.674, 5.55], [0.277, 3.382, 11.097], [9.82, 3.483, 7.572], [7.835, 0.822, 12.11], [0.684, 6.24, 7.76], [9.57, 9.23, 11.712], [0.181, 1.954, 5.538], [3.672, 9.9, 7.842], [10.35, 7.191, 10.207], [10.15, 7.222, 5.561], [4.983, 3.626, 9.424], [7.643, 7.976, 5.639], [10.385, 5.936, 9.161], [6.54, 6.491, 7.437], [8.519, 3.264, 5.269], [6.399, 9.876, 7.79], [2.038, 9.57, 13.823], [5.299, 6.483, 8.449], [2.772, 0.63, 7.24], [4.73, 1.445, 12.286], [8.183, 9.906, 11.204], [7.267, 3.893, 7.492], [9.726, 9.904, 8.71], [4.522, 2.59, 13.39], [4.418, 3.445, 7.941], [9.18, 8.419, 6.066], [9.658, 9.838, 5.39], [4.358, 3.107, 6.37], [4.987, 6.878, 5.358], [2.139, 1.494, 8.468], [1.6, 3.07, 13.822], [1.559, 10.446, 6.398], [4.25, 8.904, 12.358], [0.732, 6.16, 6.13], [6.57, 6.749, 5.849], [5.089, 7.957, 9.158], [3.713, 6.039, 6.021], [9.44, 8.628, 7.685], [3.912, 6.239, 7.625], [6.272, 2.823, 10.075], [5.126, 9.58, 8.604], [1.75, 8.366, 11.56], [8.556, 4.02, 8.446], [9.779, 0.637, 7.634], [6.895, 8.945, 11.336], [0.633, 2.038, 14.722], [2.232, 6.563, 5.628], [0.398, 1.974, 10.332], [5.333, 5.232, 9.576], [10.444, 7.338, 13.037], [8.654, 3.138, 9.763], [0.158, 8.007, 11.559], [7.074, 5.351, 5.198], [8.817, 5.601, 8.77], [9.448, 3.289, 12.053], [9.993, 3.36, 5.961], [0.454, 4.69, 10.133], [2.56, 0.648, 10.949], [3.708, 4.437, 5.673], [0.641, 9.971, 9.517], [3.584, 1.677, 6.282], [1.472, 3.288, 12.256], [7.146, 3.866, 5.867], [3.866, 2.795, 10.296], [4.948, 0.152, 9.962], [8.502, 10.305, 9.701], [2.77, 8.438, 12.811], [5.812, 2.971, 5.637], [7.662, 6.111, 19.889], [0.711, 7.321, 23.443], [7.715, 7.32, 23.436], [4.214, 0.702, 21.966], [5.964, 3.366, 23.066], [7.714, 0.704, 21.967], [5.964, 4.837, 21.673], [9.466, 7.365, 21.48], [9.463, 3.366, 23.073], [7.282, 10.159, 16.174], [10.403, 8.385, 14.709], [4.383, 3.57, 19.229], [2.255, 0.404, 15.234], [5.965, 7.364, 21.48], [9.464, 4.837, 21.682], [2.358, 7.375, 19.405], [5.448, 6.17, 17.783], [2.368, 1.007, 17.675], [9.388, 7.048, 19.329], [7.714, 5.952, 21.963], [7.71, 4.514, 23.493], [2.784, 9.079, 18.5], [0.714, 5.954, 21.969], [0.881, 4.659, 18.163], [4.115, 0.969, 19.777], [8.244, 2.047, 15.153], [7.488, 10.182, 18.143], [9.5, 2.168, 19.244], [2.531, 5.994, 18.008], [3.954, 10.36, 15.938], [2.46, 2.117, 21.484], [2.463, 10.09, 21.682], [6.101, 2.465, 19.362], [0.83, 0.879, 19.81], [10.224, 3.014, 17.362], [0.712, 0.704, 21.969], [5.966, 2.114, 21.483], [6.058, 7.256, 19.295], [2.46, 7.368, 21.485], [9.215, 10.017, 14.265], [4.214, 5.952, 21.964], [4.198, 6.641, 19.94], [4.216, 7.319, 23.439], [2.515, 3.57, 17.632], [9.463, 10.088, 21.677], [4.215, 4.511, 23.492], [0.408, 8.417, 19.088], [5.965, 10.086, 21.676], [4.24, 10.4, 17.898], [7.675, 0.865, 19.857], [8.013, 8.348, 18.737], [0.713, 2.071, 23.444], [8.876, 4.413, 15.517], [0.847, 10.117, 18.176], [2.464, 3.366, 23.069], [7.869, 3.289, 19.1], [7.712, 9.762, 23.494], [0.711, 9.764, 23.494], [9.726, 5.844, 17.726], [6.341, 5.12, 14.661], [2.575, 2.309, 19.311], [2.462, 8.616, 23.07], [4.214, 9.761, 23.493], [0.714, 4.514, 23.496], [6.961, 4.012, 12.387], [7.714, 2.071, 23.443], [5.637, 9.094, 18.562], [4.213, 2.069, 23.438], [2.464, 4.838, 21.68], [9.463, 2.117, 21.486], [5.964, 8.614, 23.066], [9.463, 8.615, 23.066], [5.816, 3.676, 16.954], [5.888, 6.896, 12.627], [2.816, 7.094, 13.696], [9.57, 6.018, 15.963], [3.034, 2.209, 14.148], [7.566, 10.699, 14.45], [0.75, 3.393, 19.654], [5.78, 2.319, 14.458], [7.71, 2.707, 11.325], [4.17, 4.825, 17.425], [2.233, 5.945, 14.827], [4.397, 4.139, 13.029], [9.787, 2.823, 15.653], [0.728, 6.029, 19.847], [9.436, 10.957, 18.027], [6.399, 9.424, 13.726], [8.887, 7.534, 15.541], [3.64, 5.316, 15.756], [5.795, 5.229, 12.95], [0.782, 6.635, 15.652], [1.413, 4.422, 14.615], [5.944, 1.12, 17.9], [0.847, 9.762, 16.165], [6.903, 3.621, 15.431]]}, "run_times": ["melt and quench of 2 cells with the learned potential PET-MAD, 64 runs (168 atoms): 2,241 to 5,120 s each on 4 vCPUs (AMD EPYC, Intel Xeon).", "r²SCAN relaxation, 128 runs (168 atoms): 85 to 1,260 s each on 16 vCPUs (AMD EPYC, Intel Xeon).", "HSE06 single point, 3 runs (168 atoms): 426 to 1,190 s each on 16 vCPUs (AMD EPYC, Intel Xeon)."]}